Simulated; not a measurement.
{"material": "amorphous Mg₀.₆Hf₀.₄O₁.₄ on monolayer MoS₂", "family": "amorphous insulators on monolayer channels", "design": {"channel": "MoS2", "host": "Mg", "guest": "Hf", "share": 0.4, "nitrogen": 0}, "what": "one periodic stack of amorphous Mg₀.₆Hf₀.₄O₁.₄ and monolayer MoS₂, with two interfaces", "formula": "Hf21Mg31Mo12H8O77S24", "method": "A stack is periodic, with one perfect trigonal prismatic sheet of 12 formula units between the two faces of a film of the insulator. The film was melted and quenched alone by the learned potential PET-MAD, with every mass set to 25 u, and four hydrogens on each face, which extra anions balance (two H₂O in an oxide). Restraints kept it within 21 Å, the anions apart, and each hydrogen on an anion near its face. That potential, with D3's dispersion, laid the sheet on the film and set the stack's height. Then r²SCAN+rVV10 relaxed its atoms for up to about eight steps at Γ, and r²SCAN at one other k-point lined up the sheet and the film's middle by the potentials at their atoms. The insulator's edges are medians over 6 cells of the glass alone, which PET-MAD quenched and r²SCAN relaxed. They are from PBE0 with 1/ε∞ of exact exchange, in one snapshot of PET-MAD's zero-point and 300 K vibrations. The sheet is cut from the 2H crystal, as r²SCAN+rVV10 relaxes that. Its edges are the free sheet's in HSE06, each moved as spin–orbit coupling moves r²SCAN's. The code is our DFT code, but for the crystal, the spin–orbit shifts and the glass's ε∞, which are VASP's.", "check_against_measurements": {"summary": "This method failed its check, against 20 barriers for holes by photoemission on MoS₂ and WS₂ of one or more layers. A change of insulator was 1.31 eV off (root mean square), where 0.5 was allowed and predicting no change gives 1.28. The values were 1.0 eV off, and the worst, one each of TiO₂ and ZnO, 2.5 eV. Three changes of channel on silica were 0.95 eV off, against 0.57. Six conduction edges by internal photoemission were from 0.4 eV too low to 1.4 eV too high. These figures are from before hydrogen was tethered to the anions in the melt. The channel's gap, which the barrier for electrons subtracts, is unchecked, as are the density, the permittivity and the bonds.", "properties": {}}, "caveats": ["The barriers rest on the dipoles of the film's faces, which the potential and the assumed amount of hydrogen set, and the standard errors leave that out. The potential feels no long-range field, and nothing keeps a film unpolarised. So a stack's barriers are for the film's middle, between faces whose own can differ by 2 eV. An insulator that is grown on a sheet may meet it quite differently, and its screening of the sheet's gap isn't included.", "A stack has a gap if r²SCAN gives it over 0.3 eV at its one k-point. The others are averaged in, and the mean is unsound if they are the majority.", "By our own rule, a cell is partly crystallised if its cations' strongest Bragg peak is over half a perfect crystal's. Glassy ones have 0.15 to 0.4 of it, and some lie between.", "The hybrid's gaps of these glasses can miss those of real films by about 2 eV either way. Silica's is 9.9 eV against a measured 8.9 (Afanas'ev and Stesmans, 2000).", "The quick quench leaves defects in some films, such as molecules of water, or silicon with under four anions."], "this_stack": {"electron_barrier_ev": 3.095, "hole_barrier_ev": 1.028, "r2scan_gap_at_one_k_point_ev": 1.728}, "mean_of_all_stacks": {"electron_barrier_ev": 3.024, "hole_barrier_ev": 1.099, "percent_with_a_gap": 100.0}, "partly_crystallised": false, "strongest_bragg_peak_of_the_cations": 0.289, "closest_pair_across_without_hydrogen": {"atoms": "S–O", "angstrom": 3.07}, "hydrogens_on_no_anion": 0, "oxygens_with_two_or_more_hydrogens": 0, "quench_ps": 14.7, "structure_from_learned_potential": {"lattice_angstrom": [[11.0, 0.0, 0.0], [-5.5, 9.526, 0.0], [0.0, 0.0, 25.712]], "sites_fractional": [["Mo", 0.1692, 0.6529, 0.057], ["S", 0.8357, 0.3198, 0.9965], ["S", 0.8353, 0.3192, 0.1174], ["Mo", 0.3367, 0.9868, 0.0566], ["S", 0.0018, 0.6498, 0.9969], ["S", 0.0025, 0.6535, 0.1174], ["Mo", 0.169, 0.1532, 0.0561], ["S", 0.8367, 0.8199, 0.9954], ["S", 0.8364, 0.8199, 0.115], ["Mo", 0.3358, 0.4855, 0.0562], ["S", 0.0026, 0.1544, 0.9958], ["S", 0.0025, 0.1529, 0.1167], ["Mo", 0.5022, 0.8199, 0.0563], ["S", 0.1683, 0.4859, 0.9963], ["S", 0.1688, 0.4858, 0.1171], ["Mo", 0.5025, 0.3191, 0.0562], ["S", 0.1708, 0.9874, 0.9962], ["S", 0.1695, 0.9871, 0.1166], ["Mo", 0.6685, 0.6519, 0.0557], ["S", 0.336, 0.3193, 0.9956], ["S", 0.3358, 0.318, 0.1162], ["Mo", 0.8356, 0.9874, 0.0558], ["S", 0.502, 0.6532, 0.9955], ["S", 0.5034, 0.6539, 0.1163], ["Mo", 0.6687, 0.153, 0.0567], ["S", 0.3352, 0.8193, 0.9963], ["S", 0.3366, 0.8206, 0.117], ["Mo", 0.8352, 0.4854, 0.0572], ["S", 0.503, 0.153, 0.996], ["S", 0.5025, 0.1537, 0.117], ["Mo", 0.0041, 0.8194, 0.0561], ["S", 0.6699, 0.4854, 0.9958], ["S", 0.668, 0.4866, 0.1169], ["Mo", 0.0018, 0.3193, 0.0568], ["S", 0.6682, 0.9869, 0.9958], ["S", 0.6688, 0.9864, 0.1167], ["O", 0.2425, 0.6844, 0.828], ["Hf", 0.2196, 0.4356, 0.5476], ["O", 0.5996, 0.8885, 0.7948], ["O", 0.0404, 0.3572, 0.379], ["Mg", 0.8257, 0.6829, 0.5578], ["O", 0.1094, 0.876, 0.6378], ["Hf", 0.9886, 0.8175, 0.8256], ["Mg", 0.1474, 0.8548, 0.4854], ["O", 0.1922, 0.5668, 0.2878], ["O", 0.7826, 0.7607, 0.8116], ["Hf", 0.3699, 0.7076, 0.4619], ["Mg", 0.8778, 0.8547, 0.4799], ["Mg", 0.9451, 0.3201, 0.4895], ["Mg", 0.9603, 0.4078, 0.6107], ["O", 0.6287, 0.5056, 0.5821], ["O", 0.7827, 0.8583, 0.7143], ["Mg", 0.0941, 0.113, 0.7655], ["Hf", 0.6924, 0.9946, 0.4645], ["Mg", 0.5591, 0.2851, 0.7352], ["O", 0.4097, 0.6484, 0.5365], ["Mg", 0.5419, 0.0461, 0.3526], ["Mg", 0.6534, 0.8861, 0.66], ["O", 0.3716, 0.8704, 0.338], ["O", 0.1435, 0.2423, 0.4992], ["O", 0.6193, 0.4462, 0.7864], ["Hf", 0.3377, 0.2017, 0.3404], ["O", 0.6669, 0.0573, 0.6961], ["O", 0.5416, 0.6834, 0.3065], ["O", 0.9401, 0.0605, 0.3158], ["O", 0.0159, 0.8536, 0.4272], ["O", 0.3623, 0.9226, 0.6327], ["O", 0.0477, 0.7858, 0.8929], ["Mg", 0.6231, 0.2307, 0.5398], ["Hf", 0.1093, 0.639, 0.7632], ["Hf", 0.3194, 0.2505, 0.475], ["O", 0.7264, 0.6648, 0.4874], ["O", 0.8316, 0.8058, 0.3546], ["Mg", 0.54, 0.0124, 0.7605], ["O", 0.9063, 0.5702, 0.5948], ["O", 0.2908, 0.4122, 0.6351], ["O", 0.0068, 0.8723, 0.5384], ["Mg", 0.2377, 0.3945, 0.3933], ["O", 0.2016, 0.1534, 0.5994], ["Mg", 0.0772, 0.5487, 0.4204], ["O", 0.6153, 0.9832, 0.5968], ["Hf", 0.4282, 0.7019, 0.7868], ["O", 0.933, 0.1581, 0.7631], ["Mg", 0.1745, 0.3859, 0.2684], ["O", 0.7487, 0.1714, 0.5092], ["O", 0.0316, 0.6391, 0.36], ["O", 0.9173, 0.6236, 0.7888], ["O", 0.2201, 0.2871, 0.7314], ["O", 0.1734, 0.5047, 0.4815], ["O", 0.4339, 0.5788, 0.8427], ["O", 0.4306, 0.0958, 0.7145], ["O", 0.2532, 0.555, 0.7399], ["Hf", 0.2588, 0.0054, 0.5802], ["Mg", 0.5788, 0.4798, 0.506], ["Hf", 0.9164, 0.871, 0.6557], ["Hf", 0.8606, 0.1827, 0.3542], ["O", 0.523, 0.6203, 0.7389], ["Mg", 0.7972, 0.4224, 0.7912], ["O", 0.4231, 0.4439, 0.4358], ["O", 0.4874, 0.1871, 0.3752], ["O", 0.227, 0.7653, 0.4401], ["O", 0.2702, 0.0595, 0.5026], ["O", 0.1342, 0.8542, 0.7682], ["O", 0.1836, 0.0011, 0.3355], ["Hf", 0.2567, 0.9098, 0.7027], ["O", 0.0051, 0.0017, 0.8228], ["Mg", 0.1917, 0.8323, 0.3696], ["Hf", 0.1099, 0.2119, 0.6576], ["Mg", 0.9944, 0.4735, 0.319], ["O", 0.8258, 0.6573, 0.6833], ["O", 0.4921, 0.9014, 0.4999], ["O", 0.967, 0.3008, 0.2764], ["Hf", 0.6954, 0.3408, 0.4124], ["Hf", 0.7167, 0.6546, 0.7472], ["Mg", 0.1028, 0.7005, 0.6088], ["O", 0.2972, 0.3624, 0.3215], ["O", 0.7683, 0.8361, 0.231], ["Mg", 0.8084, 0.1048, 0.5725], ["O", 0.571, 0.7874, 0.43], ["O", 0.8806, 0.0526, 0.4144], ["Mg", 0.8047, 0.9533, 0.7897], ["Hf", 0.7417, 0.871, 0.3013], ["Mg", 0.5569, 0.1022, 0.642], ["O", 0.6763, 0.2124, 0.7819], ["Mg", 0.5512, 0.6389, 0.5916], ["O", 0.386, 0.3901, 0.5377], ["O", 0.4639, 0.7231, 0.637], ["O", 0.687, 0.1238, 0.4082], ["O", 0.3371, 0.4541, 0.2236], ["O", 0.791, 0.3263, 0.3429], ["O", 0.0749, 0.0366, 0.6976], ["O", 0.0022, 0.2961, 0.5626], ["Hf", 0.0142, 0.9997, 0.3762], ["O", 0.9778, 0.4281, 0.7747], ["O", 0.7645, 0.3867, 0.7092], ["O", 0.8812, 0.4313, 0.4497], ["O", 0.459, 0.1676, 0.5887], ["O", 0.4945, 0.3216, 0.283], ["O", 0.3063, 0.6013, 0.3908], ["Mg", 0.3921, 0.4443, 0.7052], ["Hf", 0.823, 0.2324, 0.7258], ["O", 0.6955, 0.5135, 0.3911], ["O", 0.5286, 0.3912, 0.6765], ["Mg", 0.4703, 0.4867, 0.2777], ["O", 0.7369, 0.2909, 0.6108], ["Mg", 0.2647, 0.5948, 0.6639], ["Hf", 0.3639, 0.6925, 0.3234], ["O", 0.6795, 0.0105, 0.315], ["O", 0.3594, 0.8312, 0.7453], ["Hf", 0.4254, 0.8272, 0.5765], ["O", 0.7474, 0.7816, 0.6076], ["O", 0.8311, 0.9857, 0.514], ["O", 0.5659, 0.307, 0.4804], ["O", 0.0003, 0.3193, 0.6753], ["Mg", 0.1062, 0.3653, 0.7552], ["O", 0.1668, 0.559, 0.5968], ["O", 0.9298, 0.0554, 0.6205], ["O", 0.2083, 0.1873, 0.403], ["Mg", 0.0291, 0.0747, 0.5468], ["Mg", 0.6049, 0.6225, 0.4174], ["Mg", 0.4164, 0.3242, 0.6063], ["Mg", 0.8836, 0.6713, 0.3838], ["O", 0.236, 0.819, 0.5497], ["Hf", 0.7326, 0.4651, 0.6418], ["O", 0.1366, 0.6802, 0.6867], ["H", 0.5813, 0.3214, 0.2877], ["H", 0.9029, 0.2548, 0.2482], ["H", 0.3497, 0.4924, 0.1893], ["H", 0.8029, 0.8444, 0.1961], ["H", 0.211, 0.6444, 0.862], ["H", 0.4318, 0.5824, 0.8799], ["H", 0.0847, 0.8473, 0.9224], ["H", 0.5642, 0.4542, 0.8141]]}, "structure_after_r2scan": {"lattice_angstrom": [[11.0, 0.0, 0.0], [-5.5, 9.526, 0.0], [0.0, 0.0, 25.712]], "sites_fractional": [["Mo", 0.188, 0.6236, 0.055], ["S", 0.8547, 0.2901, 0.9943], ["S", 0.8547, 0.2897, 0.1159], ["Mo", 0.3556, 0.9569, 0.0553], ["S", 0.0212, 0.6224, 0.9945], ["S", 0.0216, 0.6235, 0.116], ["Mo", 0.1883, 0.1242, 0.0552], ["S", 0.8548, 0.7901, 0.9942], ["S", 0.8555, 0.7897, 0.1154], ["Mo", 0.3548, 0.4566, 0.0549], ["S", 0.0214, 0.1231, 0.9943], ["S", 0.0213, 0.1234, 0.116], ["Mo", 0.5216, 0.7903, 0.055], ["S", 0.1879, 0.4567, 0.9942], ["S", 0.1872, 0.4567, 0.1152], ["Mo", 0.5213, 0.2899, 0.0551], ["S", 0.1895, 0.9579, 0.9951], ["S", 0.1882, 0.9568, 0.1158], ["Mo", 0.6883, 0.6235, 0.055], ["S", 0.3548, 0.2901, 0.9942], ["S", 0.3551, 0.2904, 0.1159], ["Mo", 0.8547, 0.9566, 0.0551], ["S", 0.5215, 0.6235, 0.9942], ["S", 0.5219, 0.6238, 0.1156], ["Mo", 0.6881, 0.1233, 0.055], ["S", 0.3548, 0.7903, 0.9942], ["S", 0.3551, 0.7899, 0.1159], ["Mo", 0.855, 0.4567, 0.0553], ["S", 0.5216, 0.1234, 0.9943], ["S", 0.5218, 0.1237, 0.116], ["Mo", 0.0215, 0.7896, 0.0549], ["S", 0.6884, 0.4567, 0.9943], ["S", 0.688, 0.4568, 0.1159], ["Mo", 0.021, 0.2896, 0.055], ["S", 0.6884, 0.9568, 0.9942], ["S", 0.688, 0.9568, 0.1158], ["O", 0.2329, 0.6913, 0.8284], ["Hf", 0.2145, 0.4434, 0.5478], ["O", 0.5914, 0.8964, 0.7958], ["O", 0.0377, 0.3662, 0.3773], ["Mg", 0.8197, 0.6914, 0.5587], ["O", 0.1023, 0.8831, 0.6381], ["Hf", 0.9808, 0.8229, 0.8261], ["Mg", 0.1428, 0.8629, 0.4852], ["O", 0.1921, 0.5753, 0.2869], ["O", 0.7764, 0.7699, 0.8134], ["Hf", 0.3655, 0.7157, 0.4621], ["Mg", 0.8726, 0.8621, 0.4801], ["Mg", 0.9436, 0.3225, 0.4887], ["Mg", 0.9537, 0.4145, 0.6109], ["O", 0.6216, 0.5132, 0.583], ["O", 0.7781, 0.8658, 0.716], ["Mg", 0.0873, 0.12, 0.7665], ["Hf", 0.6871, 0.0028, 0.4646], ["Mg", 0.5526, 0.2928, 0.736], ["O", 0.404, 0.6558, 0.5369], ["Mg", 0.5371, 0.053, 0.3524], ["Mg", 0.6485, 0.8946, 0.6605], ["O", 0.3672, 0.8776, 0.3371], ["O", 0.1366, 0.2503, 0.4986], ["O", 0.6116, 0.4527, 0.7878], ["Hf", 0.3337, 0.2087, 0.3412], ["O", 0.6609, 0.0645, 0.6969], ["O", 0.539, 0.6947, 0.3021], ["O", 0.9366, 0.0696, 0.3148], ["O", 0.0091, 0.8617, 0.4265], ["O", 0.3558, 0.9303, 0.6335], ["O", 0.0303, 0.7777, 0.894], ["Mg", 0.6179, 0.2375, 0.5404], ["Hf", 0.1013, 0.6471, 0.7627], ["Hf", 0.3133, 0.2578, 0.4754], ["O", 0.7202, 0.6718, 0.4879], ["O", 0.8294, 0.8145, 0.3515], ["Mg", 0.5324, 0.0202, 0.7612], ["O", 0.8996, 0.5786, 0.5955], ["O", 0.2834, 0.4196, 0.6356], ["O", 0.0019, 0.8806, 0.5383], ["Mg", 0.2338, 0.4033, 0.3944], ["O", 0.1937, 0.1605, 0.5996], ["Mg", 0.0726, 0.5569, 0.4204], ["O", 0.609, 0.9919, 0.5971], ["Hf", 0.4203, 0.7102, 0.7867], ["O", 0.9263, 0.1652, 0.7647], ["Mg", 0.1699, 0.3905, 0.271], ["O", 0.7435, 0.1786, 0.5092], ["O", 0.0272, 0.6471, 0.3594], ["O", 0.9047, 0.6316, 0.7869], ["O", 0.2134, 0.2951, 0.7322], ["O", 0.17, 0.5117, 0.4807], ["O", 0.4216, 0.5896, 0.8453], ["O", 0.4237, 0.1032, 0.7155], ["O", 0.2468, 0.5625, 0.74], ["Hf", 0.2519, 0.0134, 0.5803], ["Mg", 0.5727, 0.4861, 0.5071], ["Hf", 0.9105, 0.8786, 0.6568], ["Hf", 0.8556, 0.1912, 0.3538], ["O", 0.518, 0.6272, 0.7411], ["Mg", 0.7897, 0.4296, 0.7926], ["O", 0.4181, 0.4514, 0.4364], ["O", 0.4818, 0.1936, 0.3763], ["O", 0.2217, 0.7727, 0.4398], ["O", 0.2649, 0.0673, 0.5026], ["O", 0.126, 0.8595, 0.7688], ["O", 0.1795, 0.0095, 0.3345], ["Hf", 0.2496, 0.9181, 0.7029], ["O", 0.0056, 0.0097, 0.825], ["Mg", 0.1879, 0.84, 0.3689], ["Hf", 0.1028, 0.2195, 0.6583], ["Mg", 0.9902, 0.4822, 0.3184], ["O", 0.8184, 0.6648, 0.6836], ["O", 0.4872, 0.9084, 0.4999], ["O", 0.9624, 0.3095, 0.2753], ["Hf", 0.6912, 0.3483, 0.4131], ["Hf", 0.7133, 0.6629, 0.7488], ["Mg", 0.0966, 0.7076, 0.6087], ["O", 0.2955, 0.3711, 0.3228], ["O", 0.7736, 0.8565, 0.2269], ["Mg", 0.8019, 0.1121, 0.573], ["O", 0.5665, 0.7951, 0.4294], ["O", 0.8774, 0.0623, 0.4137], ["Mg", 0.7961, 0.9596, 0.7908], ["Hf", 0.74, 0.8818, 0.2997], ["Mg", 0.5508, 0.1098, 0.6427], ["O", 0.6693, 0.2196, 0.7832], ["Mg", 0.5463, 0.6483, 0.5922], ["O", 0.379, 0.396, 0.5381], ["O", 0.4576, 0.7312, 0.6375], ["O", 0.6826, 0.1319, 0.4078], ["O", 0.3288, 0.4473, 0.2232], ["O", 0.7856, 0.3343, 0.3423], ["O", 0.07, 0.0443, 0.6984], ["O", 0.9975, 0.3021, 0.5634], ["Hf", 0.0103, 0.0086, 0.3756], ["O", 0.9711, 0.4368, 0.7763], ["O", 0.7574, 0.3936, 0.7099], ["O", 0.878, 0.4349, 0.4493], ["O", 0.4521, 0.1748, 0.5889], ["O", 0.4953, 0.3308, 0.2846], ["O", 0.3047, 0.6105, 0.3902], ["Mg", 0.3864, 0.4528, 0.7061], ["Hf", 0.8157, 0.2393, 0.7271], ["O", 0.6919, 0.5214, 0.3912], ["O", 0.5219, 0.3984, 0.6772], ["Mg", 0.4659, 0.4922, 0.2783], ["O", 0.7311, 0.2983, 0.6113], ["Mg", 0.2578, 0.6008, 0.6638], ["Hf", 0.3622, 0.7014, 0.3231], ["O", 0.675, 0.0177, 0.3146], ["O", 0.3508, 0.838, 0.7462], ["Hf", 0.4198, 0.8361, 0.5768], ["O", 0.742, 0.7902, 0.6082], ["O", 0.8265, 0.9945, 0.5136], ["O", 0.5623, 0.3149, 0.4806], ["O", 0.9933, 0.3269, 0.6765], ["Mg", 0.0993, 0.3735, 0.756], ["O", 0.1602, 0.5662, 0.5966], ["O", 0.9215, 0.0621, 0.6218], ["O", 0.2034, 0.1935, 0.4032], ["Mg", 0.023, 0.0831, 0.5471], ["Mg", 0.5995, 0.6282, 0.4187], ["Mg", 0.4105, 0.3317, 0.6069], ["Mg", 0.8787, 0.6796, 0.3824], ["O", 0.2308, 0.827, 0.5498], ["Hf", 0.7264, 0.4728, 0.6426], ["O", 0.1311, 0.6883, 0.6867], ["H", 0.5829, 0.3342, 0.2921], ["H", 0.8971, 0.2637, 0.2474], ["H", 0.3407, 0.5021, 0.1927], ["H", 0.8589, 0.8953, 0.2072], ["H", 0.2001, 0.6331, 0.8589], ["H", 0.4279, 0.6032, 0.8822], ["H", 0.0987, 0.8445, 0.9177], ["H", 0.5548, 0.4582, 0.8154]]}, "definitions": "The barrier for holes is the channel's valence edge less the insulator's, and that for electrons is the insulator's conduction edge less the channel's. By our own rule, the glass's valence edge passes over one filled level for every 20 anions, which in oxides usually puts it 0.2 to 0.7 eV under the highest, and with nitrogen can put it further. Its conduction edge passes over up to as many empty levels that are spread over fewer than ten atoms.", "run_times": ["r²SCAN and HSE06 on the channel in our DFT code, 2 runs (3 to 12 atoms): 8 to 30 s each on 16 vCPUs (AMD EPYC, Intel Xeon).", "melt, quench and vibrations of the glass with PET-MAD, 6 runs (113 atoms): 3,678 to 3,972 s each on 4 vCPUs (AMD EPYC).", "r²SCAN relaxation of the glass in our DFT code, 6 runs (113 atoms): 161 to 482 s each on 16 vCPUs (AMD EPYC, Intel Xeon).", "levels of the glass in our DFT code, once with HSE06 and twice with dielectric-dependent PBE0, 6 runs (113 atoms): 420 to 601 s each on 16 vCPUs (AMD EPYC).", "melt and quench of the film with PET-MAD, 16 runs (137 atoms): 1,039 to 3,076 s each on 4 vCPUs (AMD EPYC, Intel Xeon).", "relaxation of the sheet on the film with PET-MAD and D3, 16 runs (173 atoms): 224 to 671 s each on 4 vCPUs (AMD EPYC, Intel Xeon).", "r²SCAN+rVV10 relaxation of the stack in our DFT code, 16 runs (173 atoms): 75 to 170 s each on 16 vCPUs (AMD EPYC, Intel Xeon)."]}